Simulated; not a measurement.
{"formula": "Mg2FeO3", "space_group": "P-1", "property": "electric field gradients and quadrupole couplings", "method": {"name": "r²SCAN+U (U = 2.5 eV on Fe)", "program": "dft", "known_error": "In our tests on 74 crystals, none a known magnet or with a U, 83 quadrupole couplings lay typically 10% from the measured ones, but small ones can be far off, and in four salts with nearly degenerate d orbitals Fe's Mössbauer splittings were mostly 1.6 to 3 times too large."}, "notes": ["The gradients are for atoms at rest. Vzz is the tensor's principal value of largest size. A coupling is the size of eQVzz/h, for the isotope's tabulated quadrupole moment Q (Stone, IAEA, INDC(NDS)-0833, 2021). A site's number counts its element's sites in the structure's order.", "The gradients are those of the magnetic state, whose order, uneven filling of the orbitals or slight distortion can give a site a gradient or an asymmetry that the structure's symmetry forbids. Where it makes a site's atoms differ, the largest is given. An NQR line leaves out the hyperfine field of that order, which would split it.", "The remaining notes are on the crystal's structure and ground state.", "The crystal's structure is within 0.1 Å of space group C2/m.", "In our tests on oxides, the gap in r²SCAN with a U missed measured ones by 0.5 eV on average, and was about as often too wide as too narrow.", "r²SCAN+U can choose the wrong magnetic order, or give one to a crystal that really has none.", "With a U, an order of the d orbitals can distort a crystal far more than it really does."], "caution": "The crystal's structure or ground state is in some doubt; see the notes after the results.", "values": {"sites": {"Mg": {"Vzz_1e21_V_per_m2": -0.24, "asymmetry": 0.43, "Vzz_axis": "at 14° to its shortest bond (to O)", "isotope": "25Mg", "quadrupole_coupling_size_MHz": 1.16, "highest_NQR_line_MHz": 0.337}, "Fe": {"Vzz_1e21_V_per_m2": 18.7, "asymmetry": 0.25}, "O1": {"Vzz_1e21_V_per_m2": 2.62, "asymmetry": 0.28, "isotope": "17O", "quadrupole_coupling_size_MHz": 1.62, "highest_NQR_line_MHz": 0.48}, "O2": {"Vzz_1e21_V_per_m2": -1.11, "asymmetry": 0.76, "isotope": "17O", "quadrupole_coupling_size_MHz": 0.686, "highest_NQR_line_MHz": 0.189}}}, "structure": {"cell": {"a": 2.999, "b": 4.249, "c": 5.18, "alpha": 113.65, "beta": 105.72, "gamma": 90.46}, "sites": [["Mg", "2i", 0.3363, 0.3319, 0.667], ["Fe", "1a", 0, 0, 0], ["O", "1c", 0, 0.5, 0], ["O", "2i", 0.3177, 0.8247, 0.6531]], "relaxed_in": "r²SCAN+U (U = 2.5 eV on Fe)", "starting_structure": "a calculated one from the Open Quantum Materials Database"}, "ground_state": {"method": "r²SCAN+U", "program": "dft", "energy_above_hull_meV_per_atom": 16, "magnetic_order": "antiferromagnetic"}, "notes_on_the_results": {"notes": ["The remaining notes are on the crystal's structure and ground state.", "The crystal's relaxation began in space group Immm with 6 atoms in the primitive cell, and didn't keep that symmetry.", "The lowest calculated mixture of competing phases rests on the fitted energy of Fe, with which that metal's compounds are usually off by 0.1 eV for each of its atoms, and seldom by over 0.3. Alloys and other metal-rich compounds of Fe are left out in r²SCAN+U, and one of them might lower the mixture.", "The electrons with a U may settle in several states, and this is the lowest that a search found in this cell."]}, "run_times": {"this_property": ["r²SCAN+U single point with electric field gradients (12 atoms, 378 k-points, spin-polarised): 19 s on 16 vCPUs (AMD EPYC)."]}}